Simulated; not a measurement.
{"formula": "Cs3Pb2CuCl9", "space_group": "C2/m", "property": "orbital make-up of the electronic states", "method": {"name": "r²SCAN+U+rVV10 (U = 3 eV on Cu), with Löwdin's projections of the states", "program": "our DFT code", "known_error": "In our tests on eleven compounds of Cr to Ni, VASP's U, which acts on other orbitals than our DFT code's, gave the d states 1 to 9 points more of the valence edge, in one made the lowest empty state another band's, and moved the d states' centre up by up to 0.4 eV and the anion's p down by up to 0.6 in the five where those were compared, while another choice of orbitals often changes a share by 10 to 60% of itself."}, "notes": ["Our DFT code projects the states on free atoms' orbitals, made orthogonal by Löwdin's method, and our own script averages over energy, so counts and shares are approximate.", "A shell's centre is the mean energy of the middle 80% of its filled states, over all its element's atoms, and its marks are the means around their 10% and 90% points. Its count includes its share of the bonds, so a formally empty shell has one too.", "Energies are from the valence-band top, and states are counted down to −12 eV, or −17 for Cs 5p, Pb 6s, Pb 6p and Cl 3p. A shell may have gaps between its marks, so its centre is a mean and needn't be a level. Weight in a distant band can pull a mark far out, and the centre too.", "The U lowers the filled states of the shell that it acts on and raises the empty ones, so these figures depend on its size.", "The shares of the highest filled and the lowest empty state are means over any states that are degenerate with them. Those within 0.3 eV can differ, since a flatter band nearby can outweigh that state.", "The rest of the states lies in shells that aren't named, such as most elements' outer s, or in no orbital, as between the atoms. Most metals' empty p shells aren't projected on, so their neighbours' counts and shares take in part of that weight.", "The empty d shell of Cs isn't projected on, so the other atoms' shares take in part of that weight.", "These states are calculated without spin–orbit coupling, which would split Cs 5p and Pb 6p.", "The remaining notes are on the crystal's structure and ground state.", "In our tests on five chlorides and bromides, the gap in r²SCAN with a U was up to 1.5 eV too narrow.", "r²SCAN+U+rVV10 can choose the wrong magnetic order, or give one to a crystal that really has none.", "Where Cu is beyond divalent, the gap and the moments can be false: r²SCAN with a U gave both to LaCuO₃, whose films are paramagnetic metals (Wang et al., arXiv:2504.07369, 2025).", "With a U, an order of the d orbitals can distort a crystal far more than it really does."], "caution": "The crystal's structure or ground state is in some doubt; see the notes after the results.", "structure": {"cell": {"a": 13.395, "b": 7.482, "c": 9.301, "beta": 92.73}, "sites": [["Cs", "2a", 0, 0, 0], ["Cs", "4i", 0.3318, 0, 0.6659], ["Pb", "4i", 0.3368, 0, 0.1875], ["Cu", "2c", 0, 0, 0.5], ["Cl", "2b", 0, 0.5, 0], ["Cl", "4e", 0.25, 0.25, 0], ["Cl", "4i", 0.1677, 0, 0.3422], ["Cl", "8j", 0.0696, 0.2194, 0.6497]], "relaxed_in": "r²SCAN+U+rVV10 (U = 3 eV on Cu)", "starting_structure": "a calculated one from the Alexandria database"}, "values": {"filled_shells": {"Cs 5p": {"electrons_per_atom": 6.0, "centre_eV": -7.23, "lower_mark_eV": -7.3, "upper_mark_eV": -7.2}, "Pb 6s": {"electrons_per_atom": 1.9, "centre_eV": -6.33, "lower_mark_eV": -9.1, "upper_mark_eV": -0.7}, "Pb 6p": {"electrons_per_atom": 1.3, "centre_eV": null, "lower_mark_eV": null, "upper_mark_eV": -1.9}, "Cu 3d": {"electrons_per_atom": 9.4, "centre_eV": -3.73, "lower_mark_eV": -5.1, "upper_mark_eV": -1.9}, "Cl 3p": {"electrons_per_atom": 5.6, "centre_eV": -2.28, "lower_mark_eV": -4.2, "upper_mark_eV": -1.3}}, "shares_within_0.3_eV_of_the_valence_band_top_percent": {"Cl 3p": 68, "Pb 6s": 20, "Cu 3d": 8, "Pb 6p": 2, "the rest": 2}, "shares_within_0.3_eV_of_the_conduction_band_bottom_percent": {"Cu 3d": 52, "Cl 3p": 35, "Pb 6p": 5, "Pb 6s": 3, "the rest": 4}, "shares_of_the_highest_filled_state_percent": {"Cl 3p": 68, "Pb 6s": 21, "Cu 3d": 7, "Pb 6p": 2, "the rest": 2}, "shares_of_the_lowest_empty_state_percent": {"Cu 3d": 58, "Cl 3p": 31, "Pb 6p": 7, "the rest": 4}}, "ground_state": {"method": "r²SCAN+U+rVV10", "program": "our DFT code", "energy_above_hull_meV_per_atom": 20, "magnetic_order": "antiferromagnetic"}, "notes_on_the_results": {"notes": ["Part of Pb 6p lies far down, among the s bands, which pull its lower mark down to −14.7 eV, and can pull its centre too, which comes out at −5.53 eV, so neither is given as a value.", "The highest energy at which Cs 5p holds most of the states is −7.10 eV, with no empty range between that and the next filled states.", "The remaining notes are on the crystal's structure and ground state.", "The crystal's relaxation began in space group P-3m1 with 15 atoms in the primitive cell, and didn't keep that symmetry.", "The pattern of the opposed spins is in doubt, since the order that was lowest in rougher runs seems to lack a change of structure by which the ground state gained.", "Against the structure on which the magnetic orders were first compared, the lowest one's relaxation strains the crystal by up to 4.1% and shifts atoms by up to 0.20 Å.", "The electrons with a U may settle in several states, and this is the lowest that a search found in this cell.", "The ground state's band edges weren't searched for again with spin–orbit coupling, so its gap with that may be too wide."]}, "run_times": {"this_property": ["Our DFT code, r²SCAN+U+rVV10 single point with density of states (30 atoms, 48 k-points, 240-point k-mesh for the density of states, spin-polarised): 4.7 min on 16 vCPUs (Intel Xeon)."]}}